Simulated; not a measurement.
{"formula": "CrHfN", "space_group": "P4/nmm", "property": "plasma frequency and Fermi velocity", "method": {"name": "r²SCAN", "program": "The DFT code and BoltzTraP2 26.3.1", "known_error": "In our tests on 28 metals, its plasma frequencies missed the measured ones by 13% in the median and were mostly too high, most of all in the magnets Fe and FeSn, at 1.7 and 2.6 times the measured."}, "notes": ["BoltzTraP2 interpolated the bands from 891 irreducible k-points. The sums over the Fermi surface are at 300 K, without spin–orbit coupling. The plasma frequency is Drude's, unscreened. All electrons are taken to have one mean free path λ, which isn't calculated. Correlations that make electrons heavier are left out.", "These are the figures of the magnetic order that is given, and can change much with that order.", "The remaining notes are on the crystal's structure and ground state.", "r²SCAN can give a metal moments that are too large, or that the real one lacks, and can choose the wrong order.", "r²SCAN puts the magnetic metals Cr, Fe and Co too low in energy beside many of their compounds, so this crystal's energy above the hull may be too high."], "structure": {"origin_choice": 2, "cell": {"a": 3.132, "c": 7.457}, "sites": [["Cr", "2c", 0.25, 0.25, 0.0814], ["Hf", "2c", 0.25, 0.25, 0.6646], ["N", "2c", 0.25, 0.25, 0.3613]], "relaxed_in": "r²SCAN", "starting_structure": "a calculated one from the Alexandria database"}, "values": {"plasma_frequency_eV": 3.67, "rms_fermi_velocity_1e5_m_per_s": 3.79, "resistivity_times_mean_free_path_1e-16_ohm_m2": 16.6, "lowest_plasma_frequency_eV": 1.13, "highest_plasma_frequency_eV": 4.42, "resistivity_times_mean_free_path_along_best_axis_1e-16_ohm_m2": 11.4, "resistivity_times_mean_free_path_along_worst_axis_1e-16_ohm_m2": 189}, "ground_state": {"method": "r²SCAN", "program": "dft", "energy_above_hull_meV_per_atom": 68, "magnetic_order": "antiferromagnetic"}, "notes_on_the_results": {"notes": ["The plasma frequency is 4.42 eV in the ab plane and 1.13 along c, with a root mean square of 3.67. On their own k-mesh, these sums have 0.44 states per eV and atom at the Fermi level.", "The resistivity times λ is 11.4 × 10⁻¹⁶ Ω m² in the ab plane and 189 along c, with a harmonic mean of 16.6."]}, "run_times": {"this_property": ["r²SCAN single point with band energies, 8 runs (12 atoms, 648 k-points, spin-polarised): from 20 s (bands at 144 k-points) to 51 s (bands at 320 k-points) on 16 vCPUs, summing to 4.6 min.", "BoltzTraP2, band interpolation and Boltzmann transport, 4 runs (12 atoms, 16 bands): from 6 s (63 irreducible k-points) to 16 s (891 irreducible k-points) on 4 vCPUs (AMD EPYC), summing to 40 s.", "Together these used 77 vCPU-minutes."]}}